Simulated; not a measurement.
{"formula": "InGa7Sb8", "space_group": "F-43m", "property": "Bader charges", "method": {"name": "r²SCAN+rVV10, with Bader's analysis of the density", "program": "our DFT code", "known_error": "In our tests on over 100 crystals, our DFT code's and VASP's mean charges of an element differed by 0.01 e in the median, and by about 0.3 e at most, in perchlorates, where our DFT code's match a calculation with all the electrons."}, "notes": ["A Bader charge is not an oxidation state: in a salt it's usually smaller, and in an alloy it also counts how the atoms share the space.", "Our own script averages the atoms' charges, and gives any maximum of the density on a bond between two like atoms of a non-metal or metalloid to those atoms.", "The values leave out spin–orbit coupling.", "The remaining notes are on the crystal's structure and ground state.", "With spin–orbit coupling a gap in r²SCAN+rVV10 is usually too narrow, so it needn't be nearer the real one than the gap without."], "caution": "The crystal's structure or ground state is in some doubt; see the notes after the results.", "structure": {"cell": {"a": 12.317}, "sites": [["In", "4a", 0, 0, 0], ["Ga", "4b", 0.5, 0.5, 0.5], ["Ga", "24g", 0.0002, 0.25, 0.25], ["Sb", "16e", 0.375, 0.375, 0.375], ["Sb", "16e", 0.8707, 0.8707, 0.8707]], "relaxed_in": "r²SCAN+rVV10", "starting_structure": "an ordered model of a disordered alloy, made by putting other elements into a structure from the Materials Project or the Crystallography Open Database and relaxing it with the learned potential PET-OMat"}, "values": {"mean_charges_e": {"In": 0.47, "Ga": 0.38, "Sb": -0.39}, "mean_basin_volumes_Å3": {"In": 26.0, "Ga": 20.9, "Sb": 36.9}}, "ground_state": {"method": "r²SCAN+rVV10", "program": "our DFT code", "energy_above_hull_meV_per_atom": 10, "magnetic_order": "none"}, "notes_on_the_results": {"notes": ["The remaining notes are on the crystal's structure and ground state.", "In r²SCAN+rVV10, a gap as narrow as this crystal's is often half the real one, or less."]}, "run_times": {"this_property": ["Our DFT code, r²SCAN+rVV10 single point with Bader charges (16 atoms, 5×5×5 k-mesh): 51 s on 4 vCPUs (Intel Xeon)."]}}